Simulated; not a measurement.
{"formula": "CsTl2HgCl5", "space_group": "I4/mcm", "property": "orbital make-up of the electronic states", "method": {"name": "r²SCAN+rVV10, with Löwdin's projections of the states", "program": "our DFT code", "known_error": "In our tests on 61 crystals, our DFT code and VASP agreed within 0.05 eV on a centre and 1 point on a share nine times in ten, but another choice of orbitals often changes a share by 10 to 60% of itself, and typically moves a centre by 0.1 eV, or by 0.3 for an early metal's d and 0.7 for a metal's p."}, "notes": ["Our DFT code projects the states on free atoms' orbitals, made orthogonal by Löwdin's method, and our own script averages over energy, so counts and shares are approximate.", "A shell's centre is the mean energy of the middle 80% of its filled states, over all its element's atoms, and its marks are the means around their 10% and 90% points. Its count includes its share of the bonds, so a formally empty shell has one too.", "Energies are from the valence-band top, and states are counted down to −17 eV. A shell may have gaps between its marks, so its centre is a mean and needn't be a level. Weight in a distant band can pull a mark far out, and the centre too.", "The shares of the highest filled and the lowest empty state are means over any states that are degenerate with them. Those within 0.3 eV can differ, since a flatter band nearby can outweigh that state.", "The empty d shell of Cs isn't projected on, so the other atoms' shares take in part of that weight.", "These states are calculated without spin–orbit coupling, which would split Cs 5p, Hg 5d and Tl 6p.", "The remaining notes are on the crystal's structure and ground state.", "Without spin–orbit coupling, the gap in r²SCAN+rVV10 of a halide of Tl or Pb is typically about 10% too narrow."], "caution": "Some of these results are doubtful; see the notes after them.", "values": {"filled_shells": {"Cs 5p": {"electrons_per_atom": 6.0, "centre_eV": -6.72, "lower_mark_eV": -6.8, "upper_mark_eV": -6.1}, "Tl 6s": {"electrons_per_atom": 1.9, "centre_eV": -3.16, "lower_mark_eV": -5.0, "upper_mark_eV": -0.4}, "Tl 6p": {"electrons_per_atom": 0.8, "centre_eV": null, "lower_mark_eV": null, "upper_mark_eV": -1.1}, "Hg 5d": {"electrons_per_atom": 10.0, "centre_eV": -6.14, "lower_mark_eV": -6.4, "upper_mark_eV": -4.0}, "Cl 3p": {"electrons_per_atom": 5.6, "centre_eV": -1.96, "lower_mark_eV": -4.4, "upper_mark_eV": -0.7}}, "shares_within_0.3_eV_of_the_valence_band_top_percent": {"Cl 3p": 69, "Tl 6s": 26, "Tl 6p": 3, "the rest": 1}, "shares_within_0.3_eV_of_the_conduction_band_bottom_percent": {"Cl 3p": 27, "Tl 6p": 20, "Tl 6s": 1, "the rest": 52}, "shares_of_the_highest_filled_state_percent": {"Cl 3p": 66, "Tl 6s": 32, "Tl 6p": 1, "the rest": 1}, "shares_of_the_lowest_empty_state_percent": {"Cl 3p": 28, "Tl 6p": 22, "the rest": 51}}, "structure": {"cell": {"a": 8.417, "c": 15.176}, "sites": [["Cs", "4a", 0, 0, 0.25], ["Tl", "8h", 0.1564, 0.6564, 0], ["Hg", "4b", 0, 0.5, 0.25], ["Cl", "4c", 0, 0, 0], ["Cl", "16l", 0.1616, 0.6616, 0.3556]], "relaxed_in": "r²SCAN+rVV10", "starting_structure": "a calculated one from the Alexandria database"}, "ground_state": {"method": "r²SCAN+rVV10", "program": "our DFT code", "energy_above_hull_meV_per_atom": 9, "magnetic_order": "none"}, "notes_on_the_results": {"notes": ["Part of Tl 6p lies far down, among the s bands, which pull its lower mark down to −14.7 eV, and can pull its centre too, which comes out at −4.97 eV, so neither is given as a value.", "The highest energy at which Cs 5p holds most of the states is −6.54 eV, and the next band begins 0.10 eV above that.", "The rest of the states lies in shells that aren't named, such as most elements' outer s, or in no orbital, as between the atoms. At the conduction-band bottom it is so large that the named shells are a poor description. Most metals' empty p shells aren't projected on, so their neighbours' counts and shares take in part of that weight."]}, "run_times": {"this_property": ["Our DFT code, r²SCAN+rVV10 single point with density of states (18 atoms, 4×4×4 k-mesh, 8×8×8 k-mesh for the density of states): 53 s on 16 vCPUs (Intel Xeon)."]}}